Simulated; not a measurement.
{"material": "amorphous Si₀.₆In₀.₄O₁.₈ on 4H-SiC", "family": "amorphous insulators on GaN and silicon carbide", "design": {"channel": "4H-SiC", "host": "Si", "guest": "In", "share": 0.4, "nitrogen": 0}, "what": "one periodic stack of amorphous Si₀.₆In₀.₄O₁.₈ and 4H-SiC(0001), with two interfaces", "formula": "In16C120H24O84Si144", "method": "Quenched from the melt with the learned potential PET-MAD, and partly relaxed in r²SCAN with the channel's inner planes held. The barriers use this stack's line-up, HSE06 edges for the channel, and dielectric-dependent PBE0 edges for the vibrating glass. The channel is two mirrored halves, whose backs are capped with hydrogen and face each other across a gap.", "check_against_measurements": {"summary": "Barriers for holes were compared with 18 photoemission values from three groups, mostly of simple oxides on GaN. A change of insulator within one group's values was 0.63 eV off, against 1.03 eV for predicting no change, but among the metal oxides alone it was hardly better than predicting no change. Barriers for electrons failed the same check (1.6 eV off, no better than no change), and oxynitrides, the interface's own dipole and the other properties are unchecked.", "properties": {"barrier for holes": {"bar": "missed, with an error in a change of 0.63 eV, where 0.5 was allowed and predicting no change gives 1.03", "least_change_taken_as_resolved": "0.65 eV"}}, "failed": {"barrier for electrons": "an error in a change of 1.63 eV, against a bar of 0.50 and 1.60 for predicting no change"}}, "known_limit": "Against 12 measured cases on GaN and SiC, ten of this method's conduction edges were within about 0.8 eV, as often high as low. MgO's was about 3 eV too low, and that of an oxide of Al and Ti 1.5 eV too high. So a change in the barrier for electrons between insulators was no better than predicting none.", "caveats": ["By our own rule, a cell is partly crystallised if its cations' strongest Bragg peak is over half a perfect crystal's. Glassy ones have 0.15 to 0.4 of it, and some lie between.", "The hybrid's gaps of these glasses can miss those of real films by about 2 eV either way. Silica's is 9.9 eV against a measured 8.9 (Afanas'ev and Stesmans, 2000), and MgO's barriers on GaN are 2.3 eV for holes and 0.1 for electrons, against a measured 1.2 and 2.8 (Supardan and colleagues, 2019)."], "against_photoemission": "This very pair wasn't compared. In the check's SiO₂ on 4H-SiC, the insulator's conduction edge over the channel's valence edge is 0.13 eV above one group's measured value, and the barrier for holes is 0.88 eV above one group's measured value. This design may miss by another amount.", "quench_ps": 14.1, "partly_crystallised": false, "strongest_bragg_peak_of_the_cations": 0.244, "barriers_ev": {"electrons": -0.714, "holes": 3.333}, "r2scan_gap_at_one_k_point_ev": 1.519, "largest_force_left_ev_angstrom": 0.071, "structure_from_learned_potential": {"lattice_angstrom": [[9.228, 5.328, 0.0], [-9.228, 5.328, 0.0], [0.0, 0.0, 46.063]], "sites_fractional": [["Si", 0.0021, 0.502, 0.5954], ["Si", 0.1649, 0.8291, 0.5928], ["Si", 0.0051, 0.995, 0.5969], ["Si", 0.1672, 0.3351, 0.5944], ["Si", 0.3336, 0.6647, 0.5951], ["Si", 0.3361, 0.17, 0.5937], ["Si", 0.4946, 0.4992, 0.5928], ["Si", 0.6679, 0.8355, 0.5964], ["Si", 0.4949, 0.0036, 0.5975], ["Si", 0.6669, 0.3447, 0.5955], ["Si", 0.8321, 0.6659, 0.5938], ["Si", 0.841, 0.1689, 0.5971], ["C", 0.169, 0.6657, 0.5808], ["C", 0.3318, 0.0003, 0.5808], ["C", 0.1659, 0.1661, 0.5822], ["C", 0.331, 0.5004, 0.5794], ["C", 0.4997, 0.8372, 0.5832], ["C", 0.5, 0.3356, 0.5798], ["C", 0.6646, 0.6671, 0.5813], ["C", 0.8382, 0.0007, 0.5829], ["C", 0.6684, 0.1707, 0.585], ["C", 0.8356, 0.5017, 0.5807], ["C", 0.9988, 0.8312, 0.5805], ["C", 0.0006, 0.3343, 0.5815], ["Si", 0.1672, 0.6661, 0.5401], ["Si", 0.3335, 1.0, 0.5402], ["Si", 0.1659, 0.1662, 0.5407], ["Si", 0.3326, 0.5001, 0.5395], ["Si", 0.4998, 0.8343, 0.5413], ["Si", 0.5002, 0.3338, 0.5397], ["Si", 0.6662, 0.6669, 0.5403], ["Si", 0.8347, 0.0003, 0.5413], ["Si", 0.6672, 0.1673, 0.5418], ["Si", 0.8337, 0.5, 0.5402], ["Si", 0.9994, 0.8332, 0.54], ["Si", 0.9998, 0.3333, 0.5406], ["C", 0.1667, 0.5, 0.5267], ["C", 0.3333, 0.8333, 0.5267], ["C", 0.1667, 1.0, 0.5267], ["C", 0.3333, 0.3333, 0.5267], ["C", 0.5, 0.6667, 0.5267], ["C", 0.5, 0.1667, 0.5267], ["C", 0.6667, 0.5, 0.5267], ["C", 0.8333, 0.8333, 0.5267], ["C", 0.6667, 1.0, 0.5267], ["C", 0.8333, 0.3333, 0.5267], ["C", 0.0, 0.6667, 0.5267], ["C", 0.0, 0.1667, 0.5267], ["Si", 0.1667, 0.5, 0.4856], ["Si", 0.3333, 0.8333, 0.4856], ["Si", 0.1667, 1.0, 0.4856], ["Si", 0.3333, 0.3333, 0.4856], ["Si", 0.5, 0.6667, 0.4856], ["Si", 0.5, 0.1667, 0.4856], ["Si", 0.6667, 0.5, 0.4856], ["Si", 0.8333, 0.8333, 0.4856], ["Si", 0.6667, 1.0, 0.4856], ["Si", 0.8333, 0.3333, 0.4856], ["Si", 0.0, 0.6667, 0.4856], ["Si", 0.0, 0.1667, 0.4856], ["C", 0.1667, 0.6667, 0.4719], ["C", 0.3333, 0.0, 0.4719], ["C", 0.1667, 0.1667, 0.4719], ["C", 0.3333, 0.5, 0.4719], ["C", 0.5, 0.8333, 0.4719], ["C", 0.5, 0.3333, 0.4719], ["C", 0.6667, 0.6667, 0.4719], ["C", 0.8333, 0.0, 0.4719], ["C", 0.6667, 0.1667, 0.4719], ["C", 0.8333, 0.5, 0.4719], ["C", 0.0, 0.8333, 0.4719], ["C", 0.0, 0.3333, 0.4719], ["Si", 0.1667, 0.6667, 0.4309], ["Si", 0.3333, 0.0, 0.4309], ["Si", 0.1667, 0.1667, 0.4309], ["Si", 0.3333, 0.5, 0.4309], ["Si", 0.5, 0.8333, 0.4309], ["Si", 0.5, 0.3333, 0.4309], ["Si", 0.6667, 0.6667, 0.4309], ["Si", 0.8333, 0.0, 0.4309], ["Si", 0.6667, 0.1667, 0.4309], ["Si", 0.8333, 0.5, 0.4309], ["Si", 0.0, 0.8333, 0.4309], ["Si", 0.0, 0.3333, 0.4309], ["C", 1.0, 0.5, 0.4174], ["C", 0.1667, 0.8333, 0.4174], ["C", 0.0, 0.0, 0.4174], ["C", 0.1667, 0.3333, 0.4174], ["C", 0.3333, 0.6667, 0.4174], ["C", 0.3333, 0.1667, 0.4174], ["C", 0.5, 0.5, 0.4174], ["C", 0.6667, 0.8333, 0.4174], ["C", 0.5, 1.0, 0.4174], ["C", 0.6667, 0.3333, 0.4174], ["C", 0.8333, 0.6667, 0.4174], ["C", 0.8333, 0.1667, 0.4174], ["Si", 1.0, 0.5, 0.3763], ["Si", 0.1667, 0.8333, 0.3763], ["Si", 0.0, 0.0, 0.3763], ["Si", 0.1667, 0.3333, 0.3763], ["Si", 0.3333, 0.6667, 0.3763], ["Si", 0.3333, 0.1667, 0.3763], ["Si", 0.5, 0.5, 0.3763], ["Si", 0.6667, 0.8333, 0.3763], ["Si", 0.5, 1.0, 0.3763], ["Si", 0.6667, 0.3333, 0.3763], ["Si", 0.8333, 0.6667, 0.3763], ["Si", 0.8333, 0.1667, 0.3763], ["C", 0.1667, 0.6667, 0.3626], ["C", 0.3333, 0.0, 0.3626], ["C", 0.1667, 0.1667, 0.3626], ["C", 0.3333, 0.5, 0.3626], ["C", 0.5, 0.8333, 0.3626], ["C", 0.5, 0.3333, 0.3626], ["C", 0.6667, 0.6667, 0.3626], ["C", 0.8333, 0.0, 0.3626], ["C", 0.6667, 0.1667, 0.3626], ["C", 0.8333, 0.5, 0.3626], ["C", 0.0, 0.8333, 0.3626], ["C", 0.0, 0.3333, 0.3626], ["H", 0.1667, 0.6667, 0.3394], ["H", 0.3333, 0.0, 0.3394], ["H", 0.1667, 0.1667, 0.3394], ["H", 0.3333, 0.5, 0.3394], ["H", 0.5, 0.8333, 0.3394], ["H", 0.5, 0.3333, 0.3394], ["H", 0.6667, 0.6667, 0.3394], ["H", 0.8333, 0.0, 0.3394], ["H", 0.6667, 0.1667, 0.3394], ["H", 0.8333, 0.5, 0.3394], ["H", 0.0, 0.8333, 0.3394], ["H", 0.0, 0.3333, 0.3394], ["Si", 0.9992, 0.5056, 0.0001], ["Si", 0.1752, 0.8381, 0.9992], ["Si", 0.0056, 0.0061, 0.9981], ["Si", 0.1683, 0.3349, 0.9995], ["Si", 0.3307, 0.6608, 0.9997], ["Si", 0.3354, 0.1623, 0.0], ["Si", 0.5008, 0.5004, 0.9992], ["Si", 0.6608, 0.8389, 0.9976], ["Si", 0.5035, 0.0067, 0.0028], ["Si", 0.669, 0.3379, 0.0011], ["Si", 0.8337, 0.6723, 0.0014], ["Si", 0.8364, 0.1758, 0.9982], ["C", 0.167, 0.6684, 0.013], ["C", 0.3343, 0.9996, 0.0156], ["C", 0.1692, 0.1679, 0.0132], ["C", 0.335, 0.4994, 0.0142], ["C", 0.4967, 0.8335, 0.0135], ["C", 0.5004, 0.3332, 0.0134], ["C", 0.6661, 0.6728, 0.0126], ["C", 0.8346, 0.0042, 0.0109], ["C", 0.6719, 0.1724, 0.0144], ["C", 0.8345, 0.5049, 0.015], ["C", 0.0052, 0.8386, 0.0121], ["C", 0.0016, 0.3387, 0.0129], ["Si", 0.1667, 0.667, 0.0544], ["Si", 0.3329, 0.9995, 0.0555], ["Si", 0.1671, 0.1668, 0.0542], ["Si", 0.3337, 0.4996, 0.0545], ["Si", 0.4993, 0.8326, 0.0545], ["Si", 0.4996, 0.3332, 0.0544], ["Si", 0.6661, 0.6681, 0.0541], ["Si", 0.8336, 0.0008, 0.0534], ["Si", 0.6682, 0.168, 0.055], ["Si", 0.8336, 0.5006, 0.0552], ["Si", 0.0016, 0.8349, 0.0541], ["Si", 0.0001, 0.3343, 0.0542], ["C", 0.1667, 0.5, 0.0682], ["C", 0.3333, 0.8333, 0.0682], ["C", 0.1667, 1.0, 0.0682], ["C", 0.3333, 0.3333, 0.0682], ["C", 0.5, 0.6667, 0.0682], ["C", 0.5, 0.1667, 0.0682], ["C", 0.6667, 0.5, 0.0682], ["C", 0.8333, 0.8333, 0.0682], ["C", 0.6667, 1.0, 0.0682], ["C", 0.8333, 0.3333, 0.0682], ["C", 0.0, 0.6667, 0.0682], ["C", 0.0, 0.1667, 0.0682], ["Si", 0.1667, 0.5, 0.1093], ["Si", 0.3333, 0.8333, 0.1093], ["Si", 0.1667, 1.0, 0.1093], ["Si", 0.3333, 0.3333, 0.1093], ["Si", 0.5, 0.6667, 0.1093], ["Si", 0.5, 0.1667, 0.1093], ["Si", 0.6667, 0.5, 0.1093], ["Si", 0.8333, 0.8333, 0.1093], ["Si", 0.6667, 1.0, 0.1093], ["Si", 0.8333, 0.3333, 0.1093], ["Si", 0.0, 0.6667, 0.1093], ["Si", 0.0, 0.1667, 0.1093], ["C", 0.1667, 0.6667, 0.123], ["C", 0.3333, 0.0, 0.123], ["C", 0.1667, 0.1667, 0.123], ["C", 0.3333, 0.5, 0.123], ["C", 0.5, 0.8333, 0.123], ["C", 0.5, 0.3333, 0.123], ["C", 0.6667, 0.6667, 0.123], ["C", 0.8333, 0.0, 0.123], ["C", 0.6667, 0.1667, 0.123], ["C", 0.8333, 0.5, 0.123], ["C", 0.0, 0.8333, 0.123], ["C", 0.0, 0.3333, 0.123], ["Si", 0.1667, 0.6667, 0.164], ["Si", 0.3333, 0.0, 0.164], ["Si", 0.1667, 0.1667, 0.164], ["Si", 0.3333, 0.5, 0.164], ["Si", 0.5, 0.8333, 0.164], ["Si", 0.5, 0.3333, 0.164], ["Si", 0.6667, 0.6667, 0.164], ["Si", 0.8333, 0.0, 0.164], ["Si", 0.6667, 0.1667, 0.164], ["Si", 0.8333, 0.5, 0.164], ["Si", 0.0, 0.8333, 0.164], ["Si", 0.0, 0.3333, 0.164], ["C", 1.0, 0.5, 0.1775], ["C", 0.1667, 0.8333, 0.1775], ["C", 0.0, 0.0, 0.1775], ["C", 0.1667, 0.3333, 0.1775], ["C", 0.3333, 0.6667, 0.1775], ["C", 0.3333, 0.1667, 0.1775], ["C", 0.5, 0.5, 0.1775], ["C", 0.6667, 0.8333, 0.1775], ["C", 0.5, 1.0, 0.1775], ["C", 0.6667, 0.3333, 0.1775], ["C", 0.8333, 0.6667, 0.1775], ["C", 0.8333, 0.1667, 0.1775], ["Si", 1.0, 0.5, 0.2186], ["Si", 0.1667, 0.8333, 0.2186], ["Si", 0.0, 0.0, 0.2186], ["Si", 0.1667, 0.3333, 0.2186], ["Si", 0.3333, 0.6667, 0.2186], ["Si", 0.3333, 0.1667, 0.2186], ["Si", 0.5, 0.5, 0.2186], ["Si", 0.6667, 0.8333, 0.2186], ["Si", 0.5, 1.0, 0.2186], ["Si", 0.6667, 0.3333, 0.2186], ["Si", 0.8333, 0.6667, 0.2186], ["Si", 0.8333, 0.1667, 0.2186], ["C", 0.1667, 0.6667, 0.2323], ["C", 0.3333, 0.0, 0.2323], ["C", 0.1667, 0.1667, 0.2323], ["C", 0.3333, 0.5, 0.2323], ["C", 0.5, 0.8333, 0.2323], ["C", 0.5, 0.3333, 0.2323], ["C", 0.6667, 0.6667, 0.2323], ["C", 0.8333, 0.0, 0.2323], ["C", 0.6667, 0.1667, 0.2323], ["C", 0.8333, 0.5, 0.2323], ["C", 0.0, 0.8333, 0.2323], ["C", 0.0, 0.3333, 0.2323], ["H", 0.1667, 0.6667, 0.2556], ["H", 0.3333, 0.0, 0.2556], ["H", 0.1667, 0.1667, 0.2556], ["H", 0.3333, 0.5, 0.2556], ["H", 0.5, 0.8333, 0.2556], ["H", 0.5, 0.3333, 0.2556], ["H", 0.6667, 0.6667, 0.2556], ["H", 0.8333, 0.0, 0.2556], ["H", 0.6667, 0.1667, 0.2556], ["H", 0.8333, 0.5, 0.2556], ["H", 0.0, 0.8333, 0.2556], ["H", 0.0, 0.3333, 0.2556], ["In", 0.3404, 0.0448, 0.8283], ["In", 0.0194, 0.6832, 0.8326], ["O", 0.4554, 0.3414, 0.8336], ["O", 0.5074, 0.5602, 0.7263], ["O", 0.6751, 0.042, 0.9206], ["O", 0.2501, 0.9983, 0.6692], ["O", 0.5525, 0.1379, 0.842], ["O", 0.346, 0.3708, 0.7837], ["O", 0.2542, 0.5108, 0.907], ["O", 0.9213, 0.7219, 0.7996], ["Si", 0.8959, 0.4768, 0.8953], ["Si", 0.3654, 0.9956, 0.9488], ["O", 0.4819, 0.3489, 0.9006], ["O", 0.9818, 0.5234, 0.9634], ["O", 0.6945, 0.3988, 0.7293], ["O", 0.7146, 0.7731, 0.769], ["O", 0.2558, 0.8286, 0.8128], ["O", 0.3152, 0.6297, 0.965], ["O", 0.469, 0.4914, 0.6281], ["Si", 0.8073, 0.686, 0.7745], ["O", 0.4572, 0.7514, 0.6956], ["In", 0.2412, 0.155, 0.7604], ["O", 0.0463, 0.9554, 0.9075], ["O", 0.813, 0.5245, 0.9187], ["O", 0.9165, 0.3289, 0.6829], ["O", 0.2775, 0.5597, 0.7322], ["Si", 0.1308, 0.5601, 0.7395], ["O", 0.5126, 0.2064, 0.6764], ["O", 0.8724, 0.0967, 0.7358], ["Si", 0.8448, 0.0129, 0.8464], ["Si", 0.8238, 0.5146, 0.953], ["O", 0.8262, 0.6593, 0.6292], ["O", 0.0065, 0.5021, 0.63], ["O", 0.8738, 0.1757, 0.6321], ["O", 0.8385, 0.1994, 0.9631], ["O", 0.0179, 0.0108, 0.9624], ["In", 0.6872, 0.2461, 0.7], ["O", 0.3746, 0.0642, 0.9165], ["O", 0.7127, 0.9203, 0.8677], ["O", 0.9992, 0.3933, 0.7435], ["Si", 0.832, 0.1784, 0.928], ["O", 0.1858, 0.3523, 0.63], ["O", 0.4715, 0.0149, 0.6329], ["O", 0.1523, 0.8142, 0.628], ["O", 0.4454, 0.1461, 0.7786], ["Si", 0.3954, 0.5895, 0.7066], ["O", 0.6757, 0.8411, 0.6307], ["O", 0.0957, 0.8723, 0.8541], ["In", 0.4893, 0.5846, 0.7718], ["O", 0.5935, 0.1147, 0.7374], ["O", 0.8254, 0.4851, 0.8639], ["O", 0.6266, 0.643, 0.8647], ["Si", 0.4066, 0.1021, 0.6527], ["O", 0.3333, 0.6387, 0.6308], ["O", 0.5063, 0.4971, 0.9643], ["O", 0.0417, 0.9922, 0.729], ["O", 0.1605, 0.3265, 0.9648], ["Si", 0.6843, 0.1566, 0.8223], ["In", 0.2516, 0.547, 0.863], ["In", 0.2034, 0.6537, 0.9309], ["O", 0.5104, 0.0327, 0.9679], ["O", 0.6372, 0.8534, 0.9627], ["In", 0.0051, 0.3409, 0.8168], ["O", 0.4045, 0.8721, 0.763], ["O", 0.9559, 0.1401, 0.9196], ["O", 0.9712, 0.1089, 0.6821], ["Si", 0.1009, 0.8947, 0.6513], ["O", 0.2094, 0.365, 0.834], ["O", 0.8291, 0.1641, 0.8405], ["Si", 0.7106, 0.5289, 0.6507], ["O", 0.2281, 0.2092, 0.9221], ["O", 0.79, 0.4919, 0.6773], ["O", 0.3523, 0.1777, 0.6286], ["O", 0.1629, 0.2682, 0.738], ["O", 0.3362, 0.127, 0.9657], ["O", 0.0975, 0.639, 0.7126], ["Si", 0.3491, 0.1885, 0.9031], ["In", 0.6402, 0.8455, 0.6727], ["O", 0.402, 0.8585, 0.9304], ["Si", 0.0588, 0.0804, 0.9304], ["In", 0.7127, 0.5913, 0.7117], ["Si", 0.919, 0.0071, 0.7113], ["O", 0.219, 0.1323, 0.8089], ["O", 0.7106, 0.0705, 0.6785], ["In", 0.6108, 0.4487, 0.8649], ["O", 0.2868, 0.004, 0.7375], ["O", 0.7787, 0.3169, 0.8056], ["In", 0.658, 0.3312, 0.7709], ["O", 0.8325, 0.6593, 0.966], ["O", 0.2668, 0.1189, 0.8717], ["Si", 0.0899, 0.9934, 0.8733], ["O", 0.8474, 0.9428, 0.8166], ["O", 0.5666, 0.7578, 0.9109], ["O", 0.3212, 0.4819, 0.6785], ["O", 0.0293, 0.9745, 0.6322], ["Si", 0.5681, 0.8786, 0.9326], ["O", 0.6601, 0.5267, 0.7798], ["O", 0.0887, 0.536, 0.8356], ["Si", 0.0144, 0.2507, 0.7489], ["Si", 0.3106, 0.3101, 0.8171], ["Si", 0.8765, 0.1763, 0.6673], ["In", 0.3388, 0.4408, 0.9378], ["Si", 0.4395, 0.0306, 0.7528], ["O", 0.979, 0.2067, 0.7831], ["Si", 0.3054, 0.7538, 0.7874], ["O", 0.6574, 0.384, 0.6297], ["O", 0.0669, 0.5991, 0.8951], ["O", 0.8835, 0.6932, 0.7428], ["Si", 0.5819, 0.7577, 0.8753], ["O", 0.3839, 0.6645, 0.796], ["O", 0.632, 0.5959, 0.6706], ["In", 0.004, 0.5535, 0.6713], ["O", 0.8639, 0.3181, 0.9076], ["O", 0.0083, 0.7764, 0.6765], ["O", 0.785, 0.8494, 0.7039], ["O", 0.2102, 0.8501, 0.963], ["In", 0.7749, 0.984, 0.7792], ["O", 0.4348, 0.737, 0.8608], ["O", 0.1499, 0.645, 0.7699], ["O", 0.6931, 0.3635, 0.9657], ["In", 0.0885, 0.8323, 0.7198], ["O", 0.0009, 0.0693, 0.8617], ["O", 0.6336, 0.0341, 0.7977], ["Si", 0.3297, 0.4915, 0.6435]]}, "structure_after_r2scan": {"lattice_angstrom": [[9.228, 5.328, 0.0], [-9.228, 5.328, 0.0], [0.0, 0.0, 46.063]], "sites_fractional": [["Si", 0.0005, 0.4994, 0.5952], ["Si", 0.1636, 0.8273, 0.5928], ["Si", 0.0039, 0.9933, 0.5967], ["Si", 0.166, 0.3325, 0.5941], ["Si", 0.3329, 0.663, 0.5951], ["Si", 0.335, 0.168, 0.5936], ["Si", 0.4943, 0.4974, 0.5925], ["Si", 0.6672, 0.834, 0.5962], ["Si", 0.4938, 0.0017, 0.5974], ["Si", 0.6657, 0.3424, 0.5954], ["Si", 0.8307, 0.6642, 0.5936], ["Si", 0.8389, 0.1662, 0.5971], ["C", 0.168, 0.6639, 0.581], ["C", 0.3306, 0.9984, 0.5809], ["C", 0.1652, 0.1643, 0.5822], ["C", 0.3304, 0.4987, 0.5795], ["C", 0.4989, 0.8355, 0.5834], ["C", 0.499, 0.3335, 0.5799], ["C", 0.6639, 0.6658, 0.5812], ["C", 0.8371, 0.9992, 0.5829], ["C", 0.6675, 0.1689, 0.5852], ["C", 0.8345, 0.5001, 0.5808], ["C", 0.9977, 0.8295, 0.5805], ["C", 0.9991, 0.3318, 0.5816], ["Si", 0.1671, 0.6658, 0.5402], ["Si", 0.3331, 0.9996, 0.5402], ["Si", 0.1658, 0.1658, 0.5406], ["Si", 0.3325, 0.4999, 0.5395], ["Si", 0.4994, 0.834, 0.5412], ["Si", 0.5, 0.3334, 0.5397], ["Si", 0.6661, 0.6667, 0.5403], ["Si", 0.8347, 0.0, 0.5412], ["Si", 0.667, 0.1671, 0.5417], ["Si", 0.8336, 0.4997, 0.5402], ["Si", 0.9991, 0.8328, 0.54], ["Si", 0.9996, 0.3328, 0.5406], ["C", 0.1667, 0.5, 0.5267], ["C", 0.3333, 0.8333, 0.5267], ["C", 0.1667, 1.0, 0.5267], ["C", 0.3333, 0.3333, 0.5267], ["C", 0.5, 0.6667, 0.5267], ["C", 0.5, 0.1667, 0.5267], ["C", 0.6667, 0.5, 0.5267], ["C", 0.8333, 0.8333, 0.5267], ["C", 0.6667, 1.0, 0.5267], ["C", 0.8333, 0.3333, 0.5267], ["C", 0.0, 0.6667, 0.5267], ["C", 0.0, 0.1667, 0.5267], ["Si", 0.1667, 0.5, 0.4856], ["Si", 0.3333, 0.8333, 0.4856], ["Si", 0.1667, 1.0, 0.4856], ["Si", 0.3333, 0.3333, 0.4856], ["Si", 0.5, 0.6667, 0.4856], ["Si", 0.5, 0.1667, 0.4856], ["Si", 0.6667, 0.5, 0.4856], ["Si", 0.8333, 0.8333, 0.4856], ["Si", 0.6667, 1.0, 0.4856], ["Si", 0.8333, 0.3333, 0.4856], ["Si", 0.0, 0.6667, 0.4856], ["Si", 0.0, 0.1667, 0.4856], ["C", 0.1667, 0.6667, 0.4719], ["C", 0.3333, 0.0, 0.4719], ["C", 0.1667, 0.1667, 0.4719], ["C", 0.3333, 0.5, 0.4719], ["C", 0.5, 0.8333, 0.4719], ["C", 0.5, 0.3333, 0.4719], ["C", 0.6667, 0.6667, 0.4719], ["C", 0.8333, 0.0, 0.4719], ["C", 0.6667, 0.1667, 0.4719], ["C", 0.8333, 0.5, 0.4719], ["C", 0.0, 0.8333, 0.4719], ["C", 0.0, 0.3333, 0.4719], ["Si", 0.1667, 0.6667, 0.4309], ["Si", 0.3333, 0.0, 0.4309], ["Si", 0.1667, 0.1667, 0.4309], ["Si", 0.3333, 0.5, 0.4309], ["Si", 0.5, 0.8333, 0.4309], ["Si", 0.5, 0.3333, 0.4309], ["Si", 0.6667, 0.6667, 0.4309], ["Si", 0.8333, 0.0, 0.4309], ["Si", 0.6667, 0.1667, 0.4309], ["Si", 0.8333, 0.5, 0.4309], ["Si", 0.0, 0.8333, 0.4309], ["Si", 0.0, 0.3333, 0.4309], ["C", 1.0, 0.5, 0.4174], ["C", 0.1667, 0.8333, 0.4174], ["C", 0.0, 0.0, 0.4174], ["C", 0.1667, 0.3333, 0.4174], ["C", 0.3333, 0.6667, 0.4174], ["C", 0.3333, 0.1667, 0.4174], ["C", 0.5, 0.5, 0.4174], ["C", 0.6667, 0.8333, 0.4174], ["C", 0.5, 1.0, 0.4174], ["C", 0.6667, 0.3333, 0.4174], ["C", 0.8333, 0.6667, 0.4174], ["C", 0.8333, 0.1667, 0.4174], ["Si", 1.0, 0.5, 0.3763], ["Si", 0.1667, 0.8333, 0.3763], ["Si", 0.0, 0.0, 0.3763], ["Si", 0.1667, 0.3333, 0.3763], ["Si", 0.3333, 0.6667, 0.3763], ["Si", 0.3333, 0.1667, 0.3763], ["Si", 0.5, 0.5, 0.3763], ["Si", 0.6667, 0.8333, 0.3763], ["Si", 0.5, 1.0, 0.3763], ["Si", 0.6667, 0.3333, 0.3763], ["Si", 0.8333, 0.6667, 0.3763], ["Si", 0.8333, 0.1667, 0.3763], ["C", 0.1667, 0.6667, 0.3626], ["C", 0.3333, 0.0, 0.3626], ["C", 0.1667, 0.1667, 0.3626], ["C", 0.3333, 0.5, 0.3626], ["C", 0.5, 0.8333, 0.3626], ["C", 0.5, 0.3333, 0.3626], ["C", 0.6667, 0.6667, 0.3626], ["C", 0.8333, 0.0, 0.3626], ["C", 0.6667, 0.1667, 0.3626], ["C", 0.8333, 0.5, 0.3626], ["C", 0.0, 0.8333, 0.3626], ["C", 0.0, 0.3333, 0.3626], ["H", 0.1667, 0.6667, 0.3394], ["H", 0.3333, 0.0, 0.3394], ["H", 0.1667, 0.1667, 0.3394], ["H", 0.3333, 0.5, 0.3394], ["H", 0.5, 0.8333, 0.3394], ["H", 0.5, 0.3333, 0.3394], ["H", 0.6667, 0.6667, 0.3394], ["H", 0.8333, 0.0, 0.3394], ["H", 0.6667, 0.1667, 0.3394], ["H", 0.8333, 0.5, 0.3394], ["H", 0.0, 0.8333, 0.3394], ["H", 0.0, 0.3333, 0.3394], ["Si", 0.9985, 0.5031, 0.0003], ["Si", 0.1736, 0.8356, 0.9997], ["Si", 0.0041, 0.0032, 0.9985], ["Si", 0.1668, 0.3321, 0.9997], ["Si", 0.3302, 0.6586, 1.0], ["Si", 0.3346, 0.1605, 0.0002], ["Si", 0.5003, 0.4982, 0.9995], ["Si", 0.6598, 0.836, 0.9978], ["Si", 0.5025, 0.0041, 0.0027], ["Si", 0.6679, 0.3353, 0.0013], ["Si", 0.8327, 0.67, 0.0013], ["Si", 0.835, 0.1722, 0.9985], ["C", 0.1664, 0.6664, 0.013], ["C", 0.3338, 0.9979, 0.0156], ["C", 0.1683, 0.1657, 0.0132], ["C", 0.3342, 0.4971, 0.0142], ["C", 0.4961, 0.8317, 0.0135], ["C", 0.4997, 0.3312, 0.0134], ["C", 0.6657, 0.6709, 0.0125], ["C", 0.8336, 0.0016, 0.0109], ["C", 0.6708, 0.1699, 0.0142], ["C", 0.8338, 0.5029, 0.0149], ["C", 0.0038, 0.8361, 0.0122], ["C", 0.0003, 0.3363, 0.0128], ["Si", 0.1666, 0.6666, 0.0545], ["Si", 0.3328, 0.9992, 0.0555], ["Si", 0.1671, 0.1664, 0.0543], ["Si", 0.3336, 0.4992, 0.0546], ["Si", 0.499, 0.8322, 0.0545], ["Si", 0.4994, 0.3326, 0.0545], ["Si", 0.666, 0.6678, 0.0541], ["Si", 0.8333, 0.0002, 0.0535], ["Si", 0.6679, 0.1676, 0.0549], ["Si", 0.8335, 0.5003, 0.0552], ["Si", 0.0013, 0.8343, 0.0542], ["Si", 0.9998, 0.3339, 0.0543], ["C", 0.1667, 0.5, 0.0682], ["C", 0.3333, 0.8333, 0.0682], ["C", 0.1667, 1.0, 0.0682], ["C", 0.3333, 0.3333, 0.0682], ["C", 0.5, 0.6667, 0.0682], ["C", 0.5, 0.1667, 0.0682], ["C", 0.6667, 0.5, 0.0682], ["C", 0.8333, 0.8333, 0.0682], ["C", 0.6667, 1.0, 0.0682], ["C", 0.8333, 0.3333, 0.0682], ["C", 0.0, 0.6667, 0.0682], ["C", 0.0, 0.1667, 0.0682], ["Si", 0.1667, 0.5, 0.1093], ["Si", 0.3333, 0.8333, 0.1093], ["Si", 0.1667, 1.0, 0.1093], ["Si", 0.3333, 0.3333, 0.1093], ["Si", 0.5, 0.6667, 0.1093], ["Si", 0.5, 0.1667, 0.1093], ["Si", 0.6667, 0.5, 0.1093], ["Si", 0.8333, 0.8333, 0.1093], ["Si", 0.6667, 1.0, 0.1093], ["Si", 0.8333, 0.3333, 0.1093], ["Si", 0.0, 0.6667, 0.1093], ["Si", 0.0, 0.1667, 0.1093], ["C", 0.1667, 0.6667, 0.123], ["C", 0.3333, 0.0, 0.123], ["C", 0.1667, 0.1667, 0.123], ["C", 0.3333, 0.5, 0.123], ["C", 0.5, 0.8333, 0.123], ["C", 0.5, 0.3333, 0.123], ["C", 0.6667, 0.6667, 0.123], ["C", 0.8333, 0.0, 0.123], ["C", 0.6667, 0.1667, 0.123], ["C", 0.8333, 0.5, 0.123], ["C", 0.0, 0.8333, 0.123], ["C", 0.0, 0.3333, 0.123], ["Si", 0.1667, 0.6667, 0.164], ["Si", 0.3333, 0.0, 0.164], ["Si", 0.1667, 0.1667, 0.164], ["Si", 0.3333, 0.5, 0.164], ["Si", 0.5, 0.8333, 0.164], ["Si", 0.5, 0.3333, 0.164], ["Si", 0.6667, 0.6667, 0.164], ["Si", 0.8333, 0.0, 0.164], ["Si", 0.6667, 0.1667, 0.164], ["Si", 0.8333, 0.5, 0.164], ["Si", 0.0, 0.8333, 0.164], ["Si", 0.0, 0.3333, 0.164], ["C", 1.0, 0.5, 0.1775], ["C", 0.1667, 0.8333, 0.1775], ["C", 0.0, 0.0, 0.1775], ["C", 0.1667, 0.3333, 0.1775], ["C", 0.3333, 0.6667, 0.1775], ["C", 0.3333, 0.1667, 0.1775], ["C", 0.5, 0.5, 0.1775], ["C", 0.6667, 0.8333, 0.1775], ["C", 0.5, 1.0, 0.1775], ["C", 0.6667, 0.3333, 0.1775], ["C", 0.8333, 0.6667, 0.1775], ["C", 0.8333, 0.1667, 0.1775], ["Si", 1.0, 0.5, 0.2186], ["Si", 0.1667, 0.8333, 0.2186], ["Si", 0.0, 0.0, 0.2186], ["Si", 0.1667, 0.3333, 0.2186], ["Si", 0.3333, 0.6667, 0.2186], ["Si", 0.3333, 0.1667, 0.2186], ["Si", 0.5, 0.5, 0.2186], ["Si", 0.6667, 0.8333, 0.2186], ["Si", 0.5, 1.0, 0.2186], ["Si", 0.6667, 0.3333, 0.2186], ["Si", 0.8333, 0.6667, 0.2186], ["Si", 0.8333, 0.1667, 0.2186], ["C", 0.1667, 0.6667, 0.2323], ["C", 0.3333, 0.0, 0.2323], ["C", 0.1667, 0.1667, 0.2323], ["C", 0.3333, 0.5, 0.2323], ["C", 0.5, 0.8333, 0.2323], ["C", 0.5, 0.3333, 0.2323], ["C", 0.6667, 0.6667, 0.2323], ["C", 0.8333, 0.0, 0.2323], ["C", 0.6667, 0.1667, 0.2323], ["C", 0.8333, 0.5, 0.2323], ["C", 0.0, 0.8333, 0.2323], ["C", 0.0, 0.3333, 0.2323], ["H", 0.1667, 0.6667, 0.2556], ["H", 0.3333, 0.0, 0.2556], ["H", 0.1667, 0.1667, 0.2556], ["H", 0.3333, 0.5, 0.2556], ["H", 0.5, 0.8333, 0.2556], ["H", 0.5, 0.3333, 0.2556], ["H", 0.6667, 0.6667, 0.2556], ["H", 0.8333, 0.0, 0.2556], ["H", 0.6667, 0.1667, 0.2556], ["H", 0.8333, 0.5, 0.2556], ["H", 0.0, 0.8333, 0.2556], ["H", 0.0, 0.3333, 0.2556], ["In", 0.3312, 0.0233, 0.8284], ["In", 0.0061, 0.6621, 0.8356], ["O", 0.4529, 0.3435, 0.8346], ["O", 0.4994, 0.5429, 0.7266], ["O", 0.6712, 0.0327, 0.9204], ["O", 0.2467, 0.993, 0.6691], ["O", 0.5443, 0.1241, 0.8423], ["O", 0.339, 0.3542, 0.7843], ["O", 0.2471, 0.5026, 0.908], ["O", 0.9133, 0.7001, 0.8012], ["Si", 0.8932, 0.4658, 0.8958], ["Si", 0.362, 0.9916, 0.9492], ["O", 0.4768, 0.3399, 0.9005], ["O", 0.9814, 0.5209, 0.9632], ["O", 0.689, 0.3867, 0.7291], ["O", 0.7086, 0.7545, 0.7704], ["O", 0.252, 0.8107, 0.813], ["O", 0.3142, 0.6257, 0.9652], ["O", 0.4703, 0.4891, 0.6282], ["Si", 0.802, 0.6677, 0.7755], ["O", 0.4571, 0.7414, 0.6973], ["In", 0.235, 0.1427, 0.7611], ["O", 0.0437, 0.9445, 0.908], ["O", 0.8095, 0.5146, 0.9186], ["O", 0.905, 0.3163, 0.6829], ["O", 0.2664, 0.5423, 0.7312], ["Si", 0.1214, 0.5447, 0.739], ["O", 0.5068, 0.1992, 0.6769], ["O", 0.8651, 0.0826, 0.7365], ["Si", 0.8381, 0.9983, 0.8468], ["Si", 0.8223, 0.5104, 0.9531], ["O", 0.8225, 0.6565, 0.6294], ["O", 0.0035, 0.4946, 0.6299], ["O", 0.8687, 0.1686, 0.6324], ["O", 0.836, 0.192, 0.9631], ["O", 0.0157, 0.0045, 0.9627], ["In", 0.6803, 0.2327, 0.6998], ["O", 0.3693, 0.0561, 0.9166], ["O", 0.7037, 0.9072, 0.8676], ["O", 0.9893, 0.3782, 0.7436], ["Si", 0.828, 0.1677, 0.9283], ["O", 0.1853, 0.3484, 0.6298], ["O", 0.4692, 0.0118, 0.633], ["O", 0.1488, 0.81, 0.6281], ["O", 0.4395, 0.129, 0.7798], ["Si", 0.3903, 0.5767, 0.7067], ["O", 0.6769, 0.8409, 0.6306], ["O", 0.0979, 0.8608, 0.8548], ["In", 0.4843, 0.5663, 0.772], ["O", 0.5878, 0.1053, 0.7386], ["O", 0.8238, 0.4704, 0.864], ["O", 0.6726, 0.6496, 0.8703], ["Si", 0.4028, 0.0972, 0.6525], ["O", 0.3332, 0.6355, 0.631], ["O", 0.5062, 0.4942, 0.9645], ["O", 0.0363, 0.9808, 0.7294], ["O", 0.1579, 0.3219, 0.965], ["Si", 0.6769, 0.1404, 0.8229], ["In", 0.2446, 0.5257, 0.8641], ["In", 0.1973, 0.6483, 0.9321], ["O", 0.5072, 0.026, 0.9676], ["O", 0.6345, 0.8471, 0.9627], ["In", 0.9973, 0.3273, 0.8175], ["O", 0.3987, 0.8564, 0.7629], ["O", 0.9504, 0.1279, 0.9194], ["O", 0.9644, 0.0987, 0.6828], ["Si", 0.0974, 0.8906, 0.6511], ["O", 0.1976, 0.3444, 0.8346], ["O", 0.8222, 0.1492, 0.8412], ["Si", 0.7055, 0.5258, 0.6503], ["O", 0.2225, 0.2015, 0.9219], ["O", 0.7836, 0.4883, 0.6774], ["O", 0.3505, 0.1749, 0.6288], ["O", 0.155, 0.2549, 0.7393], ["O", 0.3359, 0.1244, 0.9657], ["O", 0.0867, 0.6246, 0.7126], ["Si", 0.3432, 0.1801, 0.9033], ["In", 0.635, 0.827, 0.6723], ["O", 0.3979, 0.8509, 0.93], ["Si", 0.0549, 0.0708, 0.9306], ["In", 0.7093, 0.5819, 0.7121], ["Si", 0.913, 0.9955, 0.7116], ["O", 0.2165, 0.1184, 0.8099], ["O", 0.7034, 0.0551, 0.6791], ["In", 0.6099, 0.44, 0.8657], ["O", 0.2801, 0.9908, 0.7386], ["O", 0.7708, 0.2991, 0.8058], ["In", 0.6533, 0.3127, 0.7703], ["O", 0.8312, 0.6554, 0.9657], ["O", 0.2616, 0.1096, 0.8718], ["Si", 0.0866, 0.9805, 0.8739], ["O", 0.8417, 0.9294, 0.8168], ["O", 0.5597, 0.7468, 0.9111], ["O", 0.3205, 0.4741, 0.678], ["O", 0.0272, 0.9718, 0.6323], ["Si", 0.5631, 0.8698, 0.9327], ["O", 0.6547, 0.5075, 0.7799], ["O", 0.0865, 0.523, 0.8363], ["Si", 0.0055, 0.2366, 0.7497], ["Si", 0.3045, 0.2964, 0.818], ["Si", 0.8678, 0.1633, 0.6673], ["In", 0.3362, 0.4382, 0.939], ["Si", 0.4326, 0.0156, 0.7537], ["O", 0.9691, 0.1934, 0.7838], ["Si", 0.2979, 0.7361, 0.7871], ["O", 0.6556, 0.3808, 0.6299], ["O", 0.0628, 0.5907, 0.8953], ["O", 0.8801, 0.6807, 0.7437], ["Si", 0.5912, 0.7394, 0.8765], ["O", 0.3749, 0.6449, 0.795], ["O", 0.63, 0.5952, 0.671], ["In", 0.9949, 0.5436, 0.6707], ["O", 0.8613, 0.3077, 0.9078], ["O", 0.0054, 0.7719, 0.6765], ["O", 0.7794, 0.8371, 0.7049], ["O", 0.2081, 0.8464, 0.9631], ["In", 0.7656, 0.966, 0.7796], ["O", 0.4458, 0.6858, 0.8578], ["O", 0.1429, 0.6295, 0.7694], ["O", 0.6922, 0.3597, 0.9658], ["In", 0.0838, 0.8217, 0.7195], ["O", 0.9937, 0.0514, 0.862], ["O", 0.6249, 0.015, 0.7989], ["Si", 0.3289, 0.4873, 0.643]]}, "definitions": "The barrier for holes is the channel's valence edge less the insulator's, and that for electrons is the insulator's conduction edge less the channel's. By our own rule, the glass's valence edge passes over one filled level for every 20 anions, which in oxides usually puts it 0.2 to 0.7 eV under the highest, and with nitrogen can put it further. Its conduction edge passes over up to as many empty levels that are spread over fewer than ten atoms.", "run_times": ["r²SCAN and HSE06 on the channel's crystal (8 atoms): 8 s on 16 vCPUs (Intel Xeon).", "melt, quench and vibrations of the glass with PET-MAD, 6 runs (112 atoms): 920 to 2,417 s each on 4 vCPUs (AMD EPYC, Intel Xeon).", "r²SCAN relaxation of the glass in the DFT code, 6 runs (112 atoms): 175 to 340 s each on 16 vCPUs (AMD EPYC, Intel Xeon).", "levels of the glass in the DFT code, once with HSE06 and twice with dielectric-dependent PBE0, 6 runs (112 atoms): 229 to 602 s each on 16 vCPUs (AMD EPYC, Intel Xeon).", "melt and quench of the insulator on the channel with PET-MAD, 10 runs (292 atoms): 1,297 to 2,616 s each on 16 vCPUs (AMD EPYC).", "r²SCAN relaxation of the stack in the DFT code, 10 runs (388 atoms): 229 to 1,146 s each on 16 vCPUs (AMD EPYC, Intel Xeon)."]}